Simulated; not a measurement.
{"formula": "Bi4V2O11", "space_group": "P-1", "property": "point defect", "of": {"defect": "F on O's site", "site": ["O", "2i", 0.0168, 0.7629, 0.4939]}, "method": {"name": "HSE06 supercell at one k-point, with the atoms held where r²SCAN left them after a search in PBEsol, and corrected for its size", "program": "VASP 6.6.1, with our DFT code for the band gap and the permittivities, and pydefect 0.10.1 for the correction"}, "notes": ["Only the nearest neighbours are listed, so longer bonds may be left out.", "In such a compound of Bi and V, HSE06's gap may be too wide as well as too narrow, and the levels' depths err with it."], "caution": "Some of these results are doubtful; see the notes after them.", "structure": {"cell": {"a": 5.675, "b": 5.665, "c": 8.167, "alpha": 72.41, "beta": 86.84, "gamma": 85.68}, "sites": [["Bi", "2i", 0.2508, 0.4685, 0.6642], ["Bi", "2i", 0.2617, 0.085, 0.346], ["V", "2i", 0.2283, 0.7528, 0.0264], ["O", "1a", 0, 0, 0], ["O", "2i", 0.0168, 0.7629, 0.4939], ["O", "2i", 0.1142, 0.4876, 0.1516], ["O", "2i", 0.3386, 0.7291, 0.8324], ["O", "2i", 0.4376, 0.8053, 0.1438], ["O", "2i", 0.4877, 0.2574, 0.4879]], "relaxed_in": "r²SCAN", "starting_structure": "a calculated one from the Alexandria database"}, "values": {"host_band_gap_eV": 3.3, "stable_charges": null, "transition_levels": [{"charges": "+1/0", "above_valence_band_eV": null, "below_conduction_band_eV": null}]}, "ground_state": {"method": "r²SCAN", "program": "our DFT code", "energy_above_hull_meV_per_atom": 11, "magnetic_order": "none"}, "notes_on_the_results": {"notes": ["Charges from +1 to −1 were calculated, in a supercell of 68 atoms whose images lie 10.1 Å apart. There, at one mean-value k-point, away from Γ, VASP relaxed twelve defect structures with PBEsol, and then, with r²SCAN, the best at each charge that the defect held. A relaxation stops, often at its first step in the second functional, once it is predicted to gain under 4 meV more in the first or 8 meV in the second, and that gain is counted. One that runs out of steps may have up to 50 meV left. The size correction (after Kumagai and Oba) uses a static permittivity of 26 to 53 by axis. Of three sites it is on the one that is lowest at a charge of +1, by 0.66 and 1.63 eV in PBEsol. Its other charges were started only there, and on another site its levels may differ. Of the six sites that O has, only three were calculated.", "VASP then ran HSE06 on two of the defect's structures and on the perfect cell, with the atoms held. Those are the states that were stable in r²SCAN or might become so, and the hybrid hasn't tested any other charge. The valence-band top is the perfect cell's highest level, moved by r²SCAN's step from its k-point to the true top, and the gap of 3.3 eV is HSE06's by our DFT code. These values leave out spin–orbit coupling, which narrows the ground state's gap by 0.08 eV.", "The study in r²SCAN has these doubts. An electron traps itself beside it by 0.50 eV, and in the perfect crystal by 0.38 eV, so the defect hardly binds it, and the energy and levels at a charge of 0 aren't counted. The hybrid ran only on its structures, so a level beside a charge of 0 isn't settled here either.", "As the Fermi level rises through the gap, the defect's charge seems to go from +1 to 0. (+1/0) isn't settled, and came out 2.54 eV above the valence-band top and 0.76 eV below the conduction-band bottom. No negative state was found to be stable in the gap (but no starting structure put a second electron into the first one's distortion).", "Counting from the valence-band top, the study from r²SCAN's energies, in the same gap, has (+1/0) at 2.80 eV. That study's energy at a charge of 0 isn't plain r²SCAN's, whose self-interaction tends to spread a carrier. The trapped electron's energy is taken from its orbital, as calculated in the same structure without that carrier. Not all of that study's levels are settled.", "At a charge of +1, it has 4 Bi at 2.41 to 2.65 Å and 4 O at 2.74 to 2.94 Å, where O had 4 Bi at 2.22 to 2.69 Å and 4 O at 2.71 to 2.97 Å. At a charge of 0, with one unpaired electron and 84% of the atoms' spin on one V, it has 4 Bi at 2.52 to 2.61 Å and 5 O at 2.73 to 3.03 Å, where O had 4 Bi at 2.22 to 2.69 Å and 5 O at 2.71 to 2.97 Å.", "At a charge of 0, HSE06 leaves a force of 1.1 eV/Å, net of any in the perfect cell, on an atom, so that state might gain up to some tenths of an eV by relaxing. With self-interaction taken out, the study in r²SCAN traps an electron 0.50 eV from the conduction-band bottom, at a charge of 0. Methods can differ by half an eV or more on such a carrier, even on one structure.", "At a charge of −1 the extra electrons spread widely from each of the search's usual starting structures that settled in PBEsol, whose conduction band lies too low. So four distorted starting structures were relaxed again at a k-point where that band lies 0.24 eV higher. None gave a settled structure with those electrons localised in the gap. A DX centre isn't ruled out.", "The remaining notes are on the crystal's structure and ground state.", "Such an estimate is often off by about 10 meV per atom. The estimate rests on a structure that a learned potential relaxed, and DFT didn't.", "Another structure of this formula, one from the Materials Project in space group P2_1/c, lies 5 meV per atom below the crystal.", "Without spin–orbit coupling, a wide gap in r²SCAN of an oxide of Bi is typically within about 10% of the measured edge of absorption."], "on_the_method": {"known_error": "Twenty donors' levels were 0.13 eV from measured ones on average, but the eight deeper than 0.1 eV were 0.3 off and the worst 1.2."}}, "run_times": {"this_property": ["Our DFT code, r²SCAN single point (17 atoms, 48 k-points): 12 s on 4 vCPUs (AMD EPYC).", "Our DFT code, HSE06 single point with band energies (17 atoms, 48 k-points, bands at 2 k-points): 2.3 min on 16 vCPUs (AMD EPYC).", "Our DFT code, r²SCAN single point with band energies (17 atoms, 80 k-points, bands at 4 k-points): 10 s on 16 vCPUs (AMD EPYC).", "Our DFT code, r²SCAN DFPT Γ-point phonons, permittivity and Born charges with their ground state (17 atoms, 72 k-points, further k-points of its own for the field's response): 67 s on 16 vCPUs (AMD EPYC).", "Our DFT code, r²SCAN DFPT Γ-point phonons with their ground state (17 atoms, 280 k-points): 4.5 min on 16 vCPUs (AMD EPYC).", "pydefect, finite-size charge corrections, 20 runs: 2 to 4 s each on 4 vCPUs (AMD EPYC), summing to 49 s.", "Its runs, timed or not, include those on the perfect crystal, and the semilocal search for the defect's structures."]}}